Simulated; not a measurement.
{"formula": "C4H5N3BrCl", "space_group": "P-1", "property": "Bader charges", "method": {"name": "r²SCAN+rVV10, with Bader's analysis of the density", "program": "our DFT code", "known_error": "In our tests on over 100 crystals, our DFT code's and VASP's mean charges of an element differed by 0.01 e in the median, and by about 0.3 e at most, in perchlorates, where our DFT code's match a calculation with all the electrons."}, "notes": ["Sites are numbered by element in the order of the structure's list, and are given only where an element's atoms differ by 0.05 e or more.", "A Bader charge is not an oxidation state: in a salt it's usually smaller, and in an alloy it also counts how the atoms share the space.", "Our own script averages the atoms' charges, and gives any maximum of the density on a bond between two like atoms of a non-metal or metalloid to those atoms.", "The remaining notes are on the crystal's structure and ground state.", "In a crystal of molecules, the gap in r²SCAN+rVV10 was typically 35 to 45% narrower than by G₀W₀ in our tests."], "structure": {"cell": {"a": 5.813, "b": 7.136, "c": 8.282, "alpha": 91.5, "beta": 102.03, "gamma": 103.62}, "sites": [["C", "2i", 0.0219, 0.3537, 0.2814], ["C", "2i", 0.0319, 0.743, 0.5814], ["C", "2i", 0.1607, 0.6712, 0.8583], ["C", "2i", 0.4248, 0.8746, 0.7208], ["H", "2i", 0.1035, 0.2702, 0.5339], ["H", "2i", 0.1431, 0.6048, 0.972], ["H", "2i", 0.2165, 0.0013, 0.1743], ["H", "2i", 0.3177, 0.9555, 0.3795], ["H", "2i", 0.5248, 0.7906, 0.9603], ["N", "2i", 0.2495, 0.8544, 0.5825], ["N", "2i", 0.3546, 0.0205, 0.2757], ["N", "2i", 0.379, 0.7845, 0.8575], ["Br", "2i", 0.3267, 0.5186, 0.2819], ["Cl", "2i", 0.1919, 0.2127, 0.8663]], "relaxed_in": "r²SCAN+rVV10", "starting_structure": "a measured one from the Crystallography Open Database"}, "values": {"mean_charges_e": {"C": 0.73, "H": 0.36, "N": -1.32, "Br": -0.01, "Cl": -0.76}, "charges_of_unlike_sites_e": {"C1": -0.03, "C2": 0.64, "C3": 0.57, "C4": 1.74, "H1": 0.13, "H2": 0.16, "H3": 0.49, "H4": 0.52, "H5": 0.52, "N1": -1.27, "N2": -1.33, "N3": -1.36}, "mean_basin_volumes_Å3": {"C": 8.2, "H": 3.8, "N": 14.8, "Br": 32.5, "Cl": 33.9}}, "ground_state": {"method": "r²SCAN+rVV10", "program": "our DFT code", "energy_above_hull_meV_per_atom": 197, "magnetic_order": "none"}, "run_times": {"this_property": ["Our DFT code, r²SCAN+rVV10 single point with Bader charges (28 atoms, 140 k-points): 14 s on 16 vCPUs (AMD EPYC)."]}}